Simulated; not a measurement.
{"formula": "Ba2CaWO6", "space_group": "I4/m", "property": "point defect", "of": {"defect": "Ba vacancy"}, "method": {"name": "r²SCAN supercell at one k-point, searched from several starting structures in PBEsol, corrected for its size, and set against HSE06's band edges", "program": "VASP 6.6.1, with our DFT code for the band edges and the permittivity, and pydefect 0.10.1 for the correction", "known_error": "This sort of defect wasn't checked systematically, but donors' levels deeper than 0.1 eV were 0.4 eV from measured ones on average, and anion vacancies' 0.6 eV, and localised holes were up to 0.8 eV too deep; formation energies were 0.5 eV off for Schottky and Frenkel pairs, nearly all in halides, and a like calculation of neutral oxygen vacancies was 0.8 eV off."}, "notes": ["Charges from +4 to −2 were calculated, in a supercell of 60 atoms whose images lie 10.3 Å apart. There, at one mean-value k-point, away from Γ, VASP relaxed 39 defect structures with PBEsol, and then, with r²SCAN, the best at each charge that the defect held. A relaxation stops, often at its first step in the second functional, once it is predicted to gain under 4 meV more in the first or 8 meV in the second, and that gain is counted. One that runs out of steps may have up to 50 meV left. The size correction (after Kumagai and Oba) uses a static permittivity of 24 to 27 by axis.", "Only the nearest neighbours are listed, so longer bonds may be left out. In such a compound of W, HSE06's gap may be too wide as well as too narrow, and the levels' depths err with it. The edges' error also passes into the formation energies of charged states, and of those with a shallow or localised carrier.", "The remaining notes are on the crystal's structure and ground state.", "In a wide-gap oxide of Ti, V, Nb, Ta, Mo or W, the gap in r²SCAN is typically 0 to 15% below the measured edge of absorption, by our tests."], "caution": "Some of these results are doubtful; see the notes after them.", "structure": {"cell": {"a": 5.928, "c": 8.44}, "sites": [["Ba", "4d", 0, 0.5, 0.25], ["Ca", "2a", 0, 0, 0], ["W", "2b", 0, 0, 0.5], ["O", "4e", 0, 0, 0.2716], ["O", "8h", 0.2442, 0.2998, 0]], "relaxed_in": "r²SCAN", "starting_structure": "a measured one from the Crystallography Open Database"}, "values": {"host_band_gap_eV": 4.33, "stable_charges": null, "transition_levels": [{"charges": "+2/-1", "above_valence_band_eV": null, "below_conduction_band_eV": null}, {"charges": "-1/-2", "above_valence_band_eV": 1.22, "below_conduction_band_eV": 3.11, "kind": "hole localised at the defect"}], "formation_energy_with_fermi_level_at_valence_band_top_eV": {"+4": null, "+2": null, "0": 3.59, "-1": 4.22, "-2": 5.43}, "formation_energy_with_fermi_level_in_mid_gap_eV": 1.11, "growth_for_these_energies": {"favours_the_defect": "most", "chemical_potentials_from_elements_at_0_K_eV": {"Ba": -5.64}, "in_equilibrium_with": ["O₂ gas at 1000 K and 1 bar", "solid CaWO₄ from the Materials Project"]}, "opposite_growth": {"chemical_potentials_from_elements_at_0_K_eV": {"Ba": -1.1}, "in_equilibrium_with": ["elemental W", "solid CaO from the Materials Project", "solid BaO from the Materials Project"], "adds_to_formation_energy_eV": 4.54}, "unpaired_electrons": {"+2": null, "-1": 1, "-2": 0}, "capture_of_a_carrier": {"charge_before": -1, "captures": "electron", "zero_phonon_line_eV": 3.11, "relaxation_energy_eV": 1.34, "mean_phonon_energy_meV": 51, "huang_rhys_factor": 26.3, "classical_barrier_to_nonradiative_capture_eV": 0.58, "emission_peak_if_radiative_eV": 1.77, "emission_width_at_300_K_eV": 0.71}}, "ground_state": {"method": "r²SCAN", "program": "our DFT code", "energy_above_hull_meV_per_atom": 0, "magnetic_order": "none"}, "notes_on_the_results": {"notes": ["Aligned by the mean electrostatic potential, HSE06's valence-band top lies 0.72 eV below r²SCAN's, and its conduction-band bottom 0.35 eV above r²SCAN's, whose gap is 3.25 eV with the supercell's settings. These values leave out spin–orbit coupling, which narrows the ground state's gap by 0.02 eV. Unless it is said below, a deep level stays put while those edges move, so its depth changes by that edge's shift.", "The level (+2/−1) is where those two charges cross, but the charge +1 may be stable between them, since its electron might trap itself in so polar a crystal, and no distortion that would trap it was calculated. At the level (−1/−2) the hole is localised on a pair of O that were 2.68 Å apart. Its energy is taken from the orbital that it empties, in the distorted cell with that orbital filled, since r²SCAN would spread it out, and moves with the valence-band top from r²SCAN to HSE06.", "At a charge of −2, its 12 nearest O (at first 2.82 to 3.15 Å away) move about 0.15 Å outwards. At a charge of +2, one O atom nearby moves 2.6 Å towards the site, and then has 2 O at 1.51 Å. At a charge of −1 the defect has the localised hole. It is shared by two O, which close from 2.68 to 2.29 Å and hold 60% and 28% of its orbital.", "At a charge of 0 it or the atoms near it can rearrange, but the best such structure that was found misses being stable by 0.12 eV where it comes nearest: its 12 nearest O (at first 2.82 to 3.15 Å away) move by up to 0.3 Å outwards and 0.5 Å inwards, and two O have formed a bond of 1.50 Å.", "At a charge of −1 the defect can capture an electron from the conduction-band bottom, which frees 3.11 eV. The atoms then move, by 4.1 amu^½ Å in mass-weighted distance, and give 1.34 eV to phonons, so the emission peaks at 1.77 eV. Of that relaxation, 0.31 eV is the correction for the cell's size, mostly for the ions' polarisation beyond it. The motion and its forces are only those within the cell. By the forces that set off that motion, the phonons' mean energy is 51 meV, and so the Huang–Rhys factor is 26. That makes the band 0.62 eV wide at half its height in the cold, and 0.71 eV at 300 K. The two states' parabolas cross 0.58 eV up, which is the classical barrier to capture without light. Any error in HSE06's gap passes into these energies. Stiff modes rule the phonons' mean energy, so the Huang–Rhys factor is a lower bound. The electron is taken from its band's edge, though by this method it first traps itself in this crystal, by 0.20 eV, which would lower the zero-phonon line by as much. In our tests in GaN, this method's emission peaks were 0.15 to 0.9 eV too low.", "At a charge of +4, +3, +1 and 0 at least one starting structure didn't settle, or rearranged the whole cell, and is left out. At a charge of 0 or above, the vacancy's holes can bond the anions around it in many ways. So further starting structures brought those anions together, or moved one towards the empty site. The most promising new structures, if any, were also relaxed in r²SCAN, and count where it finds them clearly lower. A still lower one isn't ruled out.", "Where this defect's charge is +4 or +2, an atom has left its site, or a carrier lies some way off, so the defect has no clear centre. The size correction's point charge is then put at whichever of several places, among the defect's parts, makes the correction largest. One point charge describes so extended a defect only roughly, so those energies and their levels are less sure.", "These further numbers aren't settled. With a calculated band mass of 0.87 free-electron masses, a hydrogen-like model would bind the electron at a charge of +1 by roughly 0.07 eV.", "With the Fermi level at the valence-band top, Ca on Ba's site and a distant vacancy of Ca together may cost less, so there this vacancy may turn into such a pair. By this method a hole also traps itself in the perfect crystal, by 0.68 eV, so no more than the rest of its depth binds it to the defect.", "O₂ is taken as no richer than at 1000 K and 1 bar, and all else is at 0 K. With the Fermi level less than 1.61 eV below the conduction-band bottom its energy is below zero, so it would form until it had pushed the Fermi level back.", "Separate calculations, on this crystal or similar ones, suggest that, at a charge of +4 or +2, the vacancy may have a lower structure than this search found, in which an atom of another element has left its own site for the empty one. So the values that this is estimated to change most aren't given, and others may be off by some tenths of an eV. The other values and notes are for the structures that were found, which may persist behind a barrier that wasn't calculated.", "At one or more charges, the potentials at the distant atoms, on which the correction for the supercell's size is aligned, disagree among themselves. So that correction is unusually uncertain there, and the values that it's likeliest to spoil aren't given."]}, "run_times": {"this_property": ["Our DFT code, HSE06 single point with band energies (10 atoms, 4×4×4 k-mesh, bands at 1 k-point): 28 s on 16 vCPUs (AMD EPYC).", "Our DFT code, r²SCAN single point with band energies (10 atoms, 5×5×5 k-mesh, bands at 4 k-points): 5 s on 4 vCPUs (AMD EPYC).", "Our DFT code, r²SCAN DFPT Γ-point phonons, permittivity and Born charges with their ground state (10 atoms, 4×4×4 k-mesh, further k-points of its own for the field's response): 15 s on 16 vCPUs (AMD EPYC).", "pydefect, finite-size charge corrections, 39 runs: 2 to 5 s each on 4 vCPUs, summing to 1.7 min.", "Its runs, timed or not, include those on the perfect crystal, and any on an element, but not those behind its hull of competing phases."]}}